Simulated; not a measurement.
{"formula": "C13H7F6N5", "space_group": "C2/c", "property": "orbital make-up of the electronic states", "method": {"name": "r²SCAN+rVV10, with Löwdin's projections of the states", "program": "our DFT code", "known_error": "In our tests on 61 crystals, our DFT code and VASP agreed within 0.05 eV on a centre and 1 point on a share nine times in ten, but another choice of orbitals often changes a share by 10 to 60% of itself, and typically moves a centre by 0.1 eV, or by 0.3 for an early metal's d and 0.7 for a metal's p."}, "notes": ["Our DFT code projects the states on free atoms' orbitals, made orthogonal by Löwdin's method, and our own script averages over energy, so counts and shares are approximate.", "A shell's centre is the mean energy of the middle 80% of its filled states, over all its element's atoms, and its marks are the means around their 10% and 90% points. Its count includes its share of the bonds, so a formally empty shell has one too.", "What a shell has below the lowest energy that is counted, as in the 2s bands of N, O and F, is left out, so its count can be short.", "Energies are from the valence-band top, and states are counted down to −12 eV. A shell may have gaps between its marks, so its centre is a mean and needn't be a level. Weight in a distant band can pull a mark far out, and the centre too.", "The shares of the highest filled and the lowest empty state are means over any states that are degenerate with them. Those within 0.3 eV can differ, since a flatter band nearby can outweigh that state.", "The rest of the states lies in shells that aren't named, such as most elements' outer s, or in no orbital, as between the atoms.", "The remaining notes are on the crystal's structure and ground state.", "In a crystal of molecules, the gap in r²SCAN+rVV10 was typically 35 to 45% narrower than by G₀W₀ in our tests."], "structure": {"cell": {"a": 15.351, "b": 11.4, "c": 7.772, "beta": 112.34}, "sites": [["C", "4e", 0, 0.1558, 0.25], ["C", "8f", 0.0685, 0.0267, 0.875], ["C", "8f", 0.073, 0.095, 0.3821], ["C", "8f", 0.1413, 0.2104, 0.0414], ["C", "8f", 0.1425, 0.4059, 0.6075], ["C", "8f", 0.2226, 0.2331, 0.1922], ["C", "8f", 0.2346, 0.3777, 0.7584], ["H", "4e", 0, 0.2506, 0.25], ["H", "8f", 0.0853, 0.2662, 0.955], ["H", "8f", 0.1313, 0.1389, 0.4868], ["H", "8f", 0.2464, 0.3176, 0.2548], ["N", "4e", 0, 0.9119, 0.25], ["N", "8f", 0.1398, 0.0928, 0.0097], ["N", "8f", 0.2154, 0.0372, 0.1321], ["F", "8f", 0.0698, 0.3577, 0.6413], ["F", "8f", 0.1261, 0.4788, 0.0853], ["F", "8f", 0.137, 0.3619, 0.4425]], "relaxed_in": "r²SCAN+rVV10", "starting_structure": "a measured one from the Crystallography Open Database"}, "values": {"filled_shells": {"C 2p": {"electrons_per_atom": 2.5, "centre_eV": -5.18, "lower_mark_eV": -9.8, "upper_mark_eV": -0.8}, "H 1s": {"electrons_per_atom": 0.7, "centre_eV": -6.19, "lower_mark_eV": -9.8, "upper_mark_eV": -3.9}, "N 2p": {"electrons_per_atom": 3.2, "centre_eV": -4.43, "lower_mark_eV": -9.7, "upper_mark_eV": -1.0}, "F 2p": {"electrons_per_atom": 5.2, "centre_eV": -5.87, "lower_mark_eV": -9.5, "upper_mark_eV": -4.0}}, "shares_within_0.3_eV_of_the_valence_band_top_percent": {"C 2p": 78, "N 2p": 20, "F 2p": 1, "the rest": 1}, "shares_within_0.3_eV_of_the_conduction_band_bottom_percent": {"C 2p": 67, "N 2p": 27, "F 2p": 1, "the rest": 4}, "shares_of_the_highest_filled_state_percent": {"C 2p": 79, "N 2p": 19, "F 2p": 1, "the rest": 1}, "shares_of_the_lowest_empty_state_percent": {"C 2p": 67, "N 2p": 27, "F 2p": 1, "the rest": 5}}, "ground_state": {"method": "r²SCAN+rVV10", "program": "our DFT code", "energy_above_hull_meV_per_atom": 291, "magnetic_order": "none"}, "notes_on_the_results": {"notes": ["The remaining notes are on the crystal's structure and ground state.", "Its volume ends 7% smaller than in the measured structure from which it began. The calculation leaves out thermal and zero-point expansion."]}, "run_times": {"this_property": ["Our DFT code, r²SCAN+rVV10 single point with density of states (62 atoms, 36 k-points, 392-point k-mesh for the density of states): 3.0 min on 16 vCPUs (Intel Xeon)."]}}